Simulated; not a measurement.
{"formula": "Sb5O7I", "space_group": "P-62c", "property": "refractive index and optical absorption", "method": {"name": "r²SCAN+rVV10 by independent particles, moved to HSE06's gap, without excitons, local fields, phonons or spin–orbit coupling", "program": "dft", "known_error": "In our tests on 54 crystals with direct gaps over 1.2 eV, it missed the refractive index measured below the gap by 3% on average, while Abbe numbers were about a quarter too high, and absorption near the edge was often only half the measured."}, "notes": ["Local fields would lower the index and the absorption most for light polarised perpendicular to its layers. In our tests on four layered semiconductors, that index less the one within the layers was 0.2 to 0.6 too high, so a large birefringence may be half the real one, and a small one many times too small or of the wrong sign. If p, d or f levels of Sb and I form a band edge, spin–orbit coupling mixes them, which can brighten a weak or forbidden transition, though not one that parity forbids, and can shrink the spread between polarisations.", "The onsets share the error of HSE06's gap. In our tests on 31 oxides and halides of Zn, Cd, Ga, In, Ge, Sn or Sb, HSE06's gap was nearly always narrower than the measured one, by 0.55 eV on average.", "The remaining notes are on the crystal's structure and ground state.", "A real form can lie above another if it is made at high pressure or temperature. DFT can also misrank two forms, as r²SCAN puts rutile above anatase, and hcp Co above bcc.", "The gap in r²SCAN+rVV10 is typically 20 to 30% too narrow, by our tests.", "With spin–orbit coupling a gap in r²SCAN+rVV10 is usually too narrow, so it needn't be nearer the real one than the gap without."], "caution": "Some of these results are doubtful; see the notes after them.", "structure": {"cell": {"a": 6.774, "c": 12.61}, "sites": [["Sb", "4f", "1/3", "2/3", 0.5488], ["Sb", "6h", 0.0373, 0.3565, 0.25], ["O", "2c", "1/3", "2/3", 0.25], ["O", "12i", 0.058, 0.5532, 0.6392], ["I", "2a", 0, 0, 0]], "relaxed_in": "r²SCAN+rVV10", "starting_structure": "a calculated one from the Materials Project"}, "values": {"refractive_index_at_long_wavelengths": 2.21, "electronic_permittivity": 4.86, "refractive_index_at_589_nm": 2.31, "refractive_index_at_589_nm_by_polarisation": {"across c": 2.31, "along c": 2.3}, "birefringence_at_long_wavelengths": 0.006, "birefringence_at_589_nm": 0.009, "abbe_number": 16, "onset_of_direct_absorption_at_1_per_μm_eV": 3.68, "onset_above_band_gap_eV": 0.21, "onset_of_direct_absorption_at_10_per_μm_eV": 4.11, "direct_absorption_at_589_nm_per_μm": 0, "efficiency_of_an_ideal_solar_cell_0.5_μm_thick_by_direct_absorption_percent": 0.7}, "measured": ["Measured on Sb5O7I (2MC (alpha), P21/c): refractive index 2.3 (n2, second main vibration direction in the a-c plane).", "Measured on Sb5O7I (2MC (alpha), P21/c): refractive index 2.25 (n1, first main vibration direction in the a-c plane).", "Measured on Sb5O7I (2MA (beta), Pc): size of the birefringence 0.035 (at 632.8 nm, 298 K, in the a-c plane)."], "ground_state": {"method": "r²SCAN+rVV10", "program": "dft", "energy_above_hull_meV_per_atom": 11, "magnetic_order": "none"}, "notes_on_the_results": {"notes": ["Every transition is moved up by 0.57 eV, which makes the least direct gap 3.56 eV, as in HSE06. The band gap in HSE06 is 3.47 eV, and without phonons nothing is absorbed between the two.", "The transition across r²SCAN+rVV10's least direct gap, at M, is weak: its Kane energy 2|p|²/m is 0.39 eV, as a mean over polarisations (0.58 across c and 0.00 along c). The first transition at that point whose mean Kane energy is 1 eV or more lies 0.88 eV higher.", "Some polarisation reaches 1 per μm at 3.61 eV, and at 3.90 eV all of them do, a spread of 0.29 eV. By axis, it is first reached at 3.61 eV across c and 3.90 eV along c.", "Up to 11 eV, the mean ε₂, smoothed by 0.1 eV, has a peak of 8.1 at 5.1 eV.", "Spin–orbit coupling, which is left out, narrows the least direct gap by 0.19 eV, and may move the onsets by as much.", "The remaining notes are on the crystal's structure and ground state.", "Another structure of this formula, a measured one (COD 2106366) in space group P2_1/c, lies 7 meV per atom below the crystal.", "The ground state's band edges weren't searched for again with spin–orbit coupling, so its gap with that may be too wide."]}, "run_times": {"this_property": ["HSE06 single point with band energies (26 atoms, 32 k-points, bands at 2 k-points): 49 s on 16 vCPUs (AMD EPYC).", "r²SCAN+rVV10 single point with independent-particle optics (26 atoms, 48 k-points, 231 bands, k·p interpolation between the k-points): 3.0 min on 4 vCPUs (Intel Xeon).", "r²SCAN+rVV10 single point with independent-particle optics (26 atoms, 48 k-points, 1 k-point for the optics, 47 empty bands): 1.7 min on 4 vCPUs (Intel Xeon).", "Together these used 32 vCPU-minutes."]}}